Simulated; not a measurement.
{"material": "amorphous Si₆₁N₃₉ at 2.563 g/cm³", "family": "covalent amorphous films", "design": {"base": "Si", "second": "N", "second_percent": 39, "third": null, "third_percent": 0, "fourth": null, "fourth_percent": 0, "packing": 94}, "nominal_atomic_percent": {"N": 39.0, "Si": 61.0}, "method": "One cell of this glass, which learned potentials quenched from the melt and DFT then relaxed. One cell's values scatter about the glass's. Springs hindered gas molecules from forming while it was hot, and where there is Si they also hinder any O from bonding to C or H. The density is an input. So fast a quench leaves far more dangling bonds than a real film has, and the composition may really crystallise or unmix. VASP then calculated the cells in r²SCAN+rVV10 at one k-point, without spin. A cell counts as relaxed if no force is over 0.15 eV/Å. A learned potential proposes how the ions follow a strain or a field, and directions in which it slides are pinned. That can leave one cell's modulus a fifth too high. The moduli are Voigt's averages, an upper bound. Neighbours are counted within 0.4 Å of the sum of their covalent radii but not across four-membered rings, and their means are over the atoms other than hydrogen. The mean bond length averages each kind of bond's median, and leaves out bonds to hydrogen. The formation energy is from the elements' crystals and molecules, whose runs had their own cutoff and k-meshes, with no correction. The electrons' responses are plain r²SCAN's. The spectrum is of independent electrons on a finer mesh, with the empty bands raised by HSE06's shift. The index is at 633 nm, from ε∞ in a finite field, with that spectrum's dispersion. A defect's absorption can pull a cell's index below √ε∞.", "check_against_measurements": {"summary": "Against measurements on deposited films, at their measured densities, this method's mean error, and its root-mean-square error in a change, were: Young's modulus 15% high and 31% (9 cases, and 4 with no value); index 31% high and 76% (10 cases, and 7 with no value); dielectric constant κ 4% low and 23% (13 cases, and 1 with no value). Over amorphous materials of all sorts, they were 1% high and 2% for 50 bond lengths, and 1% high and 13% for 53 coordination numbers. The index did no better than predicting no change. No formation energy or thermal conductivity was compared.", "properties": {"Young's modulus": {"bar": "missed, with an error in a change of 31%, against a bar of 22% and 143% for predicting no change", "least_change_taken_as_resolved": "37%"}, "dielectric constant κ": {"bar": "missed, with an error in a change of 23%, against a bar of 15% and 40% for predicting no change", "least_change_taken_as_resolved": "27%"}, "mean bond length": {"bar": "missed, with an error in a change of 2.7% among films, against a bar of 2% and 22% for predicting no change", "least_change_taken_as_resolved": "4%"}, "mean coordination number": {"bar": "missed, with an error in a change of 13% (15% among films), against a bar of 10% and 69% for predicting no change", "least_change_taken_as_resolved": "17%"}}, "failed": {"refractive index": "an error in a change of 76%, against a bar of 3.5% and 18% for predicting no change"}}, "atoms_in_the_cell": {"N": 38, "Si": 60}, "density_g_per_cm3": 2.563, "youngs_modulus_gpa": 174.925, "mean_coordination": 3.592, "mean_bond_length_angstrom": 1.968, "formation_energy_ev_per_atom": -0.601, "pressure_gpa": -1.216, "static_dielectric_constant": 10.911, "refractive_index": 2.859, "bulk_modulus_gpa": 113.499, "shear_modulus_gpa": 70.356, "electronic_dielectric_constant": 7.842, "hse06_gap_between_levels_at_gamma_ev": 0.705, "failures": [], "structure_from_the_learned_potential": {"cubic_cell_side_angstrom": 11.284, "positions_angstrom": {"N": [[5.594, 1.039, 8.085], [10.271, 2.746, 7.648], [7.444, 7.872, 10.032], [7.225, 10.924, 9.913], [10.259, 5.484, 7.485], [3.418, 8.147, 7.338], [6.004, 8.075, 6.154], [6.672, 2.389, 5.836], [10.961, 5.159, 4.706], [9.069, 5.899, 0.346], [3.643, 5.32, 6.935], [5.608, 9.497, 8.375], [6.947, 5.01, 10.308], [1.182, 9.943, 7.501], [6.946, 8.349, 2.717], [3.703, 10.919, 6.8], [5.459, 6.607, 8.45], [2.203, 9.329, 5.075], [5.836, 3.761, 8.175], [7.511, 4.147, 1.996], [3.794, 2.54, 6.643], [11.064, 7.964, 4.381], [8.86, 6.306, 3.48], [10.672, 2.323, 5.019], [11.281, 6.17, 2.123], [4.855, 6.624, 3.834], [7.359, 2.176, 9.956], [6.598, 10.791, 6.043], [1.315, 6.794, 6.305], [3.285, 3.995, 4.329], [10.677, 10.76, 5.287], [6.229, 5.252, 6.005], [2.181, 6.781, 3.68], [1.285, 3.991, 6.501], [8.218, 9.201, 7.755], [8.493, 8.807, 4.985], [2.895, 0.976, 4.526], [1.279, 1.233, 6.731]], "Si": [[5.095, 8.064, 7.603], [7.423, 5.225, 0.733], [10.531, 6.465, 3.651], [10.5, 6.783, 8.703], [1.501, 2.098, 1.775], [1.53, 10.99, 1.893], [5.234, 6.53, 0.705], [10.157, 9.077, 5.384], [2.116, 2.329, 10.811], [9.618, 9.164, 0.732], [7.292, 3.744, 9.205], [0.605, 8.925, 1.307], [8.247, 4.588, 3.428], [5.274, 7.86, 2.575], [5.296, 5.219, 7.452], [9.35, 1.167, 2.299], [7.338, 0.866, 5.177], [1.492, 4.679, 10.928], [0.285, 2.604, 6.497], [7.451, 4.023, 5.643], [1.45, 7.767, 4.855], [4.194, 1.106, 11.098], [10.599, 5.182, 0.87], [5.47, 2.437, 7.14], [8.512, 0.829, 9.997], [2.603, 10.614, 3.92], [6.09, 0.986, 9.715], [3.185, 5.461, 1.138], [2.652, 9.557, 6.74], [7.188, 9.38, 9.139], [0.428, 0.808, 10.088], [3.212, 2.362, 3.438], [9.791, 0.837, 4.619], [9.133, 4.084, 7.56], [2.983, 3.978, 6.072], [7.348, 9.216, 6.222], [0.271, 5.407, 6.286], [5.359, 10.86, 7.29], [4.904, 1.149, 2.082], [1.578, 6.915, 2.052], [10.375, 3.683, 4.001], [0.477, 9.909, 9.107], [7.819, 7.533, 3.965], [9.058, 7.314, 10.583], [6.258, 6.582, 9.967], [1.726, 8.639, 10.549], [9.949, 8.848, 7.753], [7.699, 9.723, 2.009], [10.033, 0.152, 0.323], [3.455, 5.577, 3.495], [3.201, 10.267, 0.277], [4.243, 10.048, 2.378], [2.936, 1.103, 6.243], [10.151, 1.146, 8.365], [6.075, 6.694, 5.07], [2.596, 6.633, 7.447], [10.634, 3.052, 1.849], [7.11, 0.634, 2.754], [1.48, 6.529, 9.494], [0.168, 11.167, 6.816]]}}, "structure_relaxed_by_dft": {"cubic_cell_side_angstrom": 11.284, "positions_angstrom": {"N": [[5.586, 1.042, 8.097], [10.263, 2.736, 7.611], [7.439, 7.87, 10.032], [7.223, 10.929, 9.904], [10.25, 5.474, 7.453], [3.414, 8.145, 7.344], [6.01, 8.066, 6.163], [6.677, 2.388, 5.866], [11.017, 5.132, 4.658], [9.075, 5.908, 0.338], [3.632, 5.326, 6.942], [5.607, 9.5, 8.38], [6.954, 5.007, 10.306], [1.181, 9.941, 7.503], [6.997, 8.316, 2.714], [3.708, 10.916, 6.799], [5.449, 6.611, 8.474], [2.189, 9.342, 5.079], [5.816, 3.764, 8.199], [7.588, 4.109, 1.978], [3.795, 2.544, 6.639], [11.058, 7.958, 4.391], [8.87, 6.249, 3.52], [10.702, 2.308, 4.988], [0.001, 6.227, 2.097], [4.879, 6.612, 3.812], [7.368, 2.172, 9.926], [6.608, 10.796, 6.058], [1.32, 6.784, 6.294], [3.284, 3.992, 4.318], [10.666, 10.761, 5.274], [6.208, 5.256, 6.037], [2.187, 6.797, 3.68], [1.289, 3.987, 6.493], [8.228, 9.21, 7.754], [8.489, 8.784, 4.996], [2.921, 0.965, 4.526], [1.288, 1.228, 6.708]], "Si": [[5.093, 8.064, 7.614], [7.462, 5.189, 0.727], [10.544, 6.451, 3.649], [10.493, 6.777, 8.67], [1.472, 2.097, 1.756], [1.479, 11.038, 1.91], [5.239, 6.513, 0.728], [10.153, 9.081, 5.383], [2.123, 2.32, 10.801], [9.6, 9.193, 0.741], [7.295, 3.744, 9.186], [0.573, 8.99, 1.322], [8.233, 4.536, 3.47], [5.311, 7.867, 2.571], [5.276, 5.223, 7.48], [9.295, 1.209, 2.289], [7.329, 0.875, 5.191], [1.495, 4.675, 10.937], [0.293, 2.599, 6.468], [7.42, 4.03, 5.644], [1.451, 7.777, 4.859], [4.184, 1.054, 11.105], [10.611, 5.203, 0.864], [5.462, 2.441, 7.154], [8.519, 0.826, 9.968], [2.624, 10.599, 3.885], [6.076, 0.987, 9.731], [3.169, 5.52, 1.12], [2.654, 9.558, 6.738], [7.184, 9.383, 9.138], [0.428, 0.802, 10.103], [3.198, 2.352, 3.436], [9.784, 0.853, 4.621], [9.121, 4.072, 7.515], [2.984, 3.979, 6.07], [7.346, 9.216, 6.229], [0.276, 5.398, 6.25], [5.359, 10.863, 7.298], [4.894, 1.148, 2.082], [1.574, 6.991, 2.057], [10.344, 3.668, 3.978], [0.465, 9.898, 9.109], [7.841, 7.493, 3.983], [9.062, 7.326, 10.572], [6.24, 6.588, 10.0], [1.69, 8.636, 10.571], [9.956, 8.848, 7.754], [7.736, 9.732, 2.094], [10.02, 0.195, 0.329], [3.452, 5.578, 3.488], [3.191, 10.251, 0.349], [4.306, 10.033, 2.417], [2.947, 1.1, 6.236], [10.18, 1.155, 8.361], [6.074, 6.683, 5.081], [2.58, 6.634, 7.461], [10.638, 3.065, 1.795], [7.072, 0.65, 2.738], [1.454, 6.53, 9.499], [0.175, 11.171, 6.804]]}}, "run_times": ["melt and quenches on learned NEPs in LAMMPS, and an anneal on PET-MAD-S 1.6, 6 runs (98 to 102 atoms): 2,310 to 4,215 s each on 4 vCPUs (AMD EPYC, Intel Xeon).", "r²SCAN+rVV10 relaxation in VASP, 6 runs (98 to 102 atoms): 343 to 800 s each on 16 vCPUs (AMD EPYC, Intel Xeon).", "r²SCAN response to a field in VASP, 3 runs (98 to 102 atoms): 1,885 to 2,125 s each on 16 vCPUs (AMD EPYC).", "r²SCAN+rVV10 force constants in VASP, 3 runs (98 to 102 atoms): 558 to 956 s each on 16 vCPUs (AMD EPYC).", "r²SCAN+rVV10 elastic constants in VASP, 6 runs (98 to 102 atoms): 581 to 1,146 s each on 16 vCPUs (AMD EPYC, Intel Xeon).", "HSE06 levels in VASP, 4 runs (98 to 102 atoms): 112 to 931 s each on 16 vCPUs (AMD EPYC, Intel Xeon).", "r²SCAN optical spectrum in VASP, 4 runs (98 to 102 atoms): 458 to 707 s each on 16 vCPUs (AMD EPYC, Intel Xeon).", "r²SCAN response to a field in VASP (again, by damped steps, as the Born charges had missed their sum rule) (98 atoms): 3,893 s on 16 vCPUs (AMD EPYC).", "r²SCAN response to a field in VASP, with no result: 92 s on 16 vCPUs (AMD EPYC)."]}